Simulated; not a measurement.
{"formula": "Ag2CdSiSe2S2", "space_group": "Fmm2", "property": "refractive index and optical absorption", "method": {"name": "r²SCAN by independent particles, moved to HSE06's gap, without excitons, local fields, phonons or spin–orbit coupling", "program": "dft", "known_error": "In our tests on 54 crystals with direct gaps over 1.2 eV, it missed the refractive index measured below the gap by 3% on average, while Abbe numbers were about a quarter too high, and absorption near the edge was often only half the measured."}, "notes": ["The onsets share the error of HSE06's gap. In our tests on 80 compounds of Cu or Ag, HSE06 missed the measured gap by 0.35 eV on average, and was usually too narrow.", "The remaining notes are on the crystal's structure and ground state.", "r²SCAN puts Cu's and Ag's filled d levels too high, so such a compound's gap is typically 0.6 to 1.1 eV too narrow, and can close."], "caution": "Some of these results are doubtful; see the notes after them.", "values": {"refractive_index_at_long_wavelengths": 2.48, "electronic_permittivity": 6.16, "refractive_index_at_589_nm": 2.7, "refractive_index_at_589_nm_by_polarisation": {"along a": 2.6, "along b": 2.75, "along c": 2.75}, "birefringence_at_long_wavelengths": 0.087, "birefringence_at_589_nm": 0.156, "abbe_number": null, "onset_of_direct_absorption_at_1_per_μm_eV": 1.85, "onset_above_band_gap_eV": 0.31, "onset_of_direct_absorption_at_10_per_μm_eV": 3.19, "direct_absorption_at_589_nm_per_μm": 2.3, "efficiency_of_an_ideal_solar_cell_0.5_μm_thick_by_direct_absorption_percent": 20.7}, "structure": {"cell": {"a": 7.944, "b": 8.165, "c": 11.811}, "sites": [["Ag", "8b", 0.25, 0.25, 0], ["Cd", "4a", 0, 0, 0.2357], ["Si", "4a", 0, 0, 0.7329], ["Se", "8c", 0, 0.2212, 0.8516], ["S", "8d", 0.2168, 0, 0.6246]], "relaxed_in": "r²SCAN", "starting_structure": "a calculated one from the Open Quantum Materials Database"}, "ground_state": {"method": "r²SCAN", "program": "dft", "energy_above_hull_meV_per_atom": 38, "magnetic_order": "none"}, "notes_on_the_results": {"notes": ["Every transition is moved up by 0.59 eV, which makes the least direct gap 1.72 eV, as in HSE06. The band gap in HSE06 is 1.54 eV, and without phonons nothing is absorbed between the two.", "The transition across r²SCAN's least direct gap, at Γ, is allowed: its Kane energy 2|p|²/m is 1.41 eV, as a mean over polarisations (4.2 along a, 0.00 along b and 0.00 along c). Another strong transition lies only 0.12 eV higher, and isn't counted.", "Some polarisation reaches 1 per μm at 1.75 eV, and at 2.28 eV all of them do, a spread of 0.53 eV. By axis, it is first reached at 1.75 eV along a, 1.86 eV along b and 2.28 eV along c.", "Up to 9 eV, the mean ε₂, smoothed, has peaks of 8.3 at 5.5 eV and 7.3 at 7.6 eV.", "Light of 589 nm lies above the direct gap, so the index there is the real part of a complex one, which we haven't tested and which can change fast with the wavelength. The mean index rises by 0.0601 from 656 to 486 nm, for an Abbe number of 28.3, which doesn't count, since the crystal absorbs at or near those wavelengths.", "Sunlight (AM1.5G) offers 27.6 mA/cm² above the band gap of 1.54 eV, of which a film 500 nm thick on a mirror, with no reflection at its front, absorbs 18.3 by direct transitions. With only the radiative loss of a perfect absorber with that gap, a film's efficiency would be 20.7%."]}, "run_times": {"this_property": ["HSE06 single point with band energies (8 atoms, 75 k-points, bands at 2 k-points): 32 s on 16 vCPUs (AMD EPYC).", "r²SCAN single point with independent-particle optics, 2 runs (8 atoms, 192 k-points): 23 s (1 k-point for the optics, 13 empty bands) and 6.3 min (36 empty bands) on 4 vCPUs (AMD EPYC).", "Together these used 35 vCPU-minutes."]}}